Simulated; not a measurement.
{"formula": "MgZrRuIr", "space_group": "F-43m", "property": "plasma frequency and Fermi velocity", "method": {"name": "r²SCAN", "program": "The DFT code and BoltzTraP2 26.3.1", "known_error": "In our tests on 28 metals, its plasma frequencies missed the measured ones by 13% in the median and were mostly too high, most of all in the magnets Fe and FeSn, at 1.7 and 2.6 times the measured."}, "notes": ["BoltzTraP2 interpolated the bands from 120 irreducible k-points. The sums over the Fermi surface are at 300 K, without spin–orbit coupling. The plasma frequency is Drude's, unscreened. All electrons are taken to have one mean free path λ, which isn't calculated. Correlations that make electrons heavier are left out."], "values": {"plasma_frequency_eV": 5.67, "rms_fermi_velocity_1e5_m_per_s": 5.8, "resistivity_times_mean_free_path_1e-16_ohm_m2": 9.36}, "structure": {"cell": {"a": 6.366}, "sites": [["Mg", "4a", 0, 0, 0], ["Zr", "4b", 0.5, 0.5, 0.5], ["Ru", "4c", 0.25, 0.25, 0.25], ["Ir", "4d", 0.75, 0.75, 0.75]], "relaxed_in": "r²SCAN", "starting_structure": "a calculated one from the Alexandria database"}, "ground_state": {"method": "r²SCAN", "program": "dft", "energy_above_hull_meV_per_atom": 23, "magnetic_order": "none"}, "notes_on_the_results": {"notes": ["On their own k-mesh, these sums have 0.59 states per eV and atom at the Fermi level."]}, "run_times": {"this_property": ["r²SCAN single point with band energies, 3 runs (4 atoms, 9×9×9 k-mesh): from 7 s (bands at 47 k-points) to 19 s (bands at 320 k-points) on 4 vCPUs (AMD EPYC), summing to 36 s.", "BoltzTraP2, band interpolation and Boltzmann transport, 2 runs (4 atoms, 3 bands): 9 s (47 irreducible k-points) and 9 s (120 irreducible k-points) on 4 vCPUs (AMD EPYC).", "Together these used 3.6 vCPU-minutes."]}}